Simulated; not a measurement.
{"formula": "Cu2GaSe3", "space_group": "Imm2", "property": "electric field gradients and quadrupole couplings", "method": {"name": "r²SCAN", "program": "dft", "known_error": "In our tests on 74 crystals, 83 quadrupole couplings of various elements lay typically 10% from the measured ones, and within 25% four times in five, though small ones can be far off."}, "notes": ["The gradients are for atoms at rest. Vzz is the tensor's principal value of largest size. A coupling is the size of eQVzz/h, for the isotope's tabulated quadrupole moment Q (Stone, IAEA, INDC(NDS)-0833, 2021). A site's number counts its element's sites in the structure's order."], "caution": "Some of these results are doubtful; see the notes after them.", "values": {"sites": {"Cu": {"Vzz_1e21_V_per_m2": -1.14, "asymmetry": 0.58, "Vzz_axis": "along b", "isotope": "63Cu", "quadrupole_coupling_size_MHz": 6.04, "highest_NQR_line_MHz": 3.18}, "Ga": {"Vzz_1e21_V_per_m2": -2.46, "asymmetry": 0.67, "isotope": "69Ga", "quadrupole_coupling_size_MHz": 10.2, "highest_NQR_line_MHz": 5.45}, "Se1": {"Vzz_1e21_V_per_m2": -14.1, "asymmetry": 0.53}, "Se2": {"Vzz_1e21_V_per_m2": 13.5, "asymmetry": 0.39}}}, "structure": {"cell": {"a": 3.871, "b": 11.78, "c": 5.595}, "sites": [["Cu", "4d", 0, 0.3314, 0], ["Ga", "2a", 0, 0, 0.0171], ["Se", "2b", 0, 0.5, 0.2477], ["Se", "4d", 0, 0.1702, 0.2554]], "relaxed_in": "r²SCAN", "starting_structure": "a calculated one from the Alexandria database"}, "ground_state": {"method": "r²SCAN", "program": "dft", "energy_above_hull_meV_per_atom": 0, "magnetic_order": "none"}, "notes_on_the_results": {"notes": ["At Cu, a coarser mesh of k-points changes the gradient by 11%.", "By Löwdin's projections, Cu's d orbitals hold 9.71 electrons, and dxy + dx²−y² − (dxz + dyz)/2 − dz² is −0.04, with z along the axis of Vzz. These counts move charge from anions to cations, so they compare only between sites with like neighbours, and to about 0.03 electron. A positive imbalance makes Vzz more positive, but uneven p orbitals, which aren't counted, often outweigh it.", "At Ga, Se1 and Se2, a coarser mesh of k-points may change the gradient by up to a quarter, or by 0.04 × 10²¹ V/m² where it is small."]}, "run_times": {"this_property": ["r²SCAN single point with electric field gradients, 2 runs (6 atoms): 15 s (1,536 k-points) and 26 s (3,000 k-points) on 16 vCPUs (AMD EPYC).", "r²SCAN single point (6 atoms, 648 k-points): 33 s on 4 vCPUs (AMD EPYC).", "Together these used 13 vCPU-minutes."]}}